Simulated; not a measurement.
{"formula": "Hf2Ni3As3", "space_group": "Pnma", "property": "Bader charges", "method": {"name": "r²SCAN, with Bader's analysis of the density", "program": "our DFT code", "known_error": "In our tests on over 100 crystals, our DFT code's and VASP's mean charges of an element differed by 0.01 e in the median, and by about 0.3 e at most, in perchlorates, where our DFT code's match a calculation with all the electrons."}, "notes": ["Sites are numbered by element in the order of the structure's list, and are given only where an element's atoms differ by 0.05 e or more.", "A Bader charge is not an oxidation state: in a salt it's usually smaller, and in an alloy it also counts how the atoms share the space.", "Our own script averages the atoms' charges, and gives any maximum of the density on a bond between two like atoms of a non-metal or metalloid to those atoms.", "Electrons between the atoms, as in an electride, count as an atom's unless the density has a maximum there.", "The values leave out spin–orbit coupling."], "values": {"mean_charges_e": {"Hf": 1.75, "Ni": -0.13, "As": -1.03}, "charges_of_unlike_sites_e": {"Ni1": -0.09, "Ni2": -0.21, "Ni3": -0.1, "As1": -0.8, "As2": -1.01, "As3": -1.28}, "mean_basin_volumes_Å3": {"Hf": 13.7, "Ni": 11.9, "As": 19.2}}, "structure": {"cell": {"a": 12.621, "b": 3.715, "c": 10.311}, "sites": [["Hf", "4c", 0.0051, 0.25, 0.1694], ["Hf", "4c", 0.2893, 0.25, 0.0718], ["Ni", "4c", 0.0154, 0.25, 0.5966], ["Ni", "4c", 0.2838, 0.25, 0.3628], ["Ni", "4c", 0.3346, 0.25, 0.7767], ["As", "4c", 0.1029, 0.25, 0.4001], ["As", "4c", 0.144, 0.25, 0.7593], ["As", "4c", 0.3755, 0.25, 0.5539]], "relaxed_in": "r²SCAN", "starting_structure": "a calculated one from the Materials Project"}, "ground_state": {"method": "r²SCAN", "program": "our DFT code", "energy_above_hull_meV_per_atom": 0, "magnetic_order": "none"}, "run_times": {"this_property": ["Our DFT code, r²SCAN single point with Bader charges (32 atoms, 180 k-points): 92 s on 16 vCPUs (AMD EPYC)."]}}